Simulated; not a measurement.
{"material": "amorphous SiO₂/largely crystalline HfO₂ with an oxide layer of 75% Zr and 25% La", "family": "dipole layers between amorphous silica and largely crystalline hafnia", "design": {"dopant": "La", "codopant": "Zr", "share": 75}, "added_cations_1e14_per_cm2": {"La": 1.81, "Zr": 5.44}, "method": "Learned potentials made this structure. NEP89 quenched the two films, and PET-MAD relaxed them, and then, with every mass set to 25 u, melted the middle of the stack at 5000 K, held it at 3200 K for 4.5 ps, cooled it to 1400 K in 9 ps and then to 100 K, and relaxed it. r²SCAN at 500 eV (PAW, Γ point, dipole correction) then relaxed it for up to 12 steps, towards 0.12 eV/Å. Atoms tagged 0 stayed where the potentials put them, and those tagged 2 moved as one body. The undoped stacks' and crystalline oxides' values were calculated beforehand in the DFT code, with the same PAW files. A threshold shift is the vacuum step of a blank, which is the same stack with a layer of HfO₂, less this stack's.", "check_against_measurements": "This method missed its check: for six elements, differences between mean shifts were 0.32 V off, where 0.25 was allowed and predicting no change gives 0.44. That supports a large change's direction, and not its size. The other quantities are unchecked. No measured shift was compared for Zr.", "limits": "There is no silicon channel, gate metal or fixed charge, and the layer was put at the interface by hand. The potentials have no explicit long-range electrostatics. PET-MAD's energies favour large dipoles more than r²SCAN's do, so it probably exaggerates differences between layers. The slab's free faces can set its gap. The melt's height is fixed by an assumed volume for each oxide, which the added thickness mostly repeats.", "note": "This is one small glass. Its step scatters from glass to glass by 0.6 to 1.2 V, depending on the layer, so only the mean of many is a prediction. A state's shares are as the DFT code divides it among the atoms, and another division would give other shares.", "zero_of_the_shifts": "The blank only adds HfO₂ to HfO₂, which should shift nothing, yet its vacuum step lies 0.26 ± 0.05 V from that of the stack with no layer, for an unknown cause. So the zero of these shifts is unsure by about that much, and those from the blank were mostly more negative than the measured ones. This layer's mean shift is negative from the blank and positive from the stack with no layer, so the calculation doesn't show which way it moves a threshold.", "threshold_shift_of_all_cells_V": {"mean": -0.254, "standard_error": 0.067, "cells": 128, "mean_from_the_stack_with_no_layer": 0.01}, "r2SCAN": {"vacuum_step_hafnia_less_silica_eV": -1.776, "slab_gap_eV": 4.105, "highest_filled_state_shares": {"Si": 0.03, "O": 0.95, "Hf": 0.0, "Zr": 0.0, "La": 0.01}, "lowest_empty_state_shares": {"Si": 0.0, "O": 0.39, "Hf": 0.58, "Zr": 0.02, "La": 0.01}, "threshold_shift_V": 0.815, "largest_force_left_eV_per_angstrom": 0.573, "dopants": {"La": {"effective_coordination_number": 4.95, "oxygen_bond_angstrom": 2.404, "share_of_its_oxygens_on_Si": 0.42, "share_of_its_oxygens_on_Hf": 0.58}, "Zr": {"effective_coordination_number": 5.41, "oxygen_bond_angstrom": 2.088, "share_of_its_oxygens_on_Si": 0.41, "share_of_its_oxygens_on_Hf": 0.66}}, "Si_O_Si_bridges": 38, "oxygens_on_one_Si": 20, "O_O_bonds": 0}, "structure_from_the_learned_potentials": {"cell_angstrom": [10.5, 10.5, 29.0], "elements": "Si O Si O O Si Si O Si O O O O Si O Si O O O O Si O Si O O Si Si Si O O O O Si O O Si O O O Si O O O Si O Si O O O O O O O Si Si O O O O O O O Si Si Si O Si O O Si O O Hf Hf Hf Hf Hf O O O Hf Hf O Hf Hf O O O O O O Hf O O O O O O Hf Hf O Hf O O O O O O Hf O O O Hf O Hf O Hf Hf O O O O O Hf O Hf O O O O O Hf Hf O Hf Hf O O O O O O O O O O O Zr O O Zr O Zr O La O O Zr O La Zr O O Zr O O O", "tags": "11110010100100000000010111100001010100101010001010110011000111111111001122212222211122112112121211111212111212122212112122121212122112212111212211111111111111111111111", "positions_angstrom": [[7.317, 4.825, 9.044], [3.71, 3.093, 13.962], [2.622, 1.842, 10.632], [10.42, 9.584, 15.217], [0.617, 8.298, 5.689], [5.634, 7.336, 8.369], [5.687, 4.278, 11.471], [6.863, 6.361, 8.819], [0.621, 8.939, 16.492], [8.092, 10.269, 7.765], [0.619, 5.64, 5.824], [4.311, 9.209, 13.384], [3.835, 1.949, 5.198], [0.667, 4.243, 6.654], [4.625, 6.351, 7.543], [8.202, 0.136, 6.17], [4.425, 3.103, 7.44], [7.179, 9.641, 5.359], [0.771, 4.534, 8.253], [8.822, 2.155, 8.399], [4.677, 1.736, 8.278], [6.144, 4.106, 9.927], [8.435, 2.931, 7.032], [2.478, 8.849, 9.601], [9.201, 4.764, 13.197], [1.834, 4.865, 14.784], [5.66, 10.081, 13.532], [1.352, 7.004, 6.285], [7.817, 1.752, 6.048], [5.42, 7.312, 5.197], [9.778, 3.491, 6.332], [0.708, 5.739, 10.583], [3.579, 0.453, 5.841], [2.043, 8.286, 15.942], [2.006, 3.444, 6.222], [3.331, 7.595, 10.166], [9.753, 10.49, 5.69], [1.272, 7.04, 7.918], [1.05, 8.891, 12.831], [5.799, 8.831, 5.763], [9.123, 10.13, 12.591], [2.869, 7.014, 5.736], [3.325, 1.317, 12.024], [7.788, 0.97, 8.813], [6.238, 1.427, 8.602], [0.658, 9.84, 6.186], [8.681, 4.756, 9.844], [2.009, 0.063, 5.632], [2.868, 6.115, 9.571], [0.725, 9.852, 7.795], [8.104, 0.304, 10.219], [6.485, 10.491, 12.181], [3.978, 0.544, 7.419], [3.627, 3.347, 6.044], [10.16, 8.941, 11.97], [1.546, 0.784, 9.985], [5.976, 8.555, 7.356], [4.214, 4.76, 5.445], [7.401, 4.099, 7.555], [0.899, 9.984, 17.74], [0.011, 9.233, 10.396], [3.885, 1.931, 9.646], [4.416, 2.096, 12.947], [1.306, 5.856, 9.074], [7.962, 0.59, 11.801], [8.339, 2.092, 12.057], [1.174, 9.801, 9.392], [9.281, 7.619, 12.193], [4.566, 9.791, 5.28], [4.319, 6.324, 5.94], [1.867, 3.246, 10.889], [3.036, 7.337, 11.751], [6.882, 4.482, 22.271], [9.469, 2.729, 23.37], [4.219, 9.731, 23.362], [4.21, 2.62, 15.841], [9.471, 9.729, 23.367], [8.322, 0.982, 23.795], [5.473, 6.23, 21.787], [2.751, 6.231, 21.982], [1.635, 4.482, 22.274], [5.615, 6.073, 19.589], [3.468, 9.516, 18.149], [9.458, 5.947, 16.532], [9.468, 6.228, 23.369], [5.513, 4.485, 23.746], [9.48, 7.822, 19.735], [4.066, 4.522, 19.938], [0.263, 7.984, 23.736], [4.198, 7.564, 19.448], [1.507, 2.795, 18.16], [1.636, 7.982, 22.266], [10.077, 7.818, 17.144], [8.321, 4.482, 23.798], [8.367, 1.5, 14.824], [0.262, 4.477, 23.744], [4.645, 5.673, 17.75], [1.244, 0.853, 20.034], [3.483, 7.593, 17.426], [2.749, 4.429, 18.356], [4.084, 2.866, 17.976], [6.884, 7.977, 22.268], [7.902, 6.716, 15.112], [2.748, 2.734, 21.986], [4.08, 0.967, 19.744], [6.215, 9.612, 18.464], [4.163, 4.766, 11.564], [0.224, 2.724, 21.788], [5.181, 2.792, 19.765], [8.003, 6.228, 21.976], [6.678, 7.876, 20.188], [5.47, 2.74, 21.786], [6.886, 0.982, 22.268], [2.748, 9.732, 21.974], [0.202, 9.646, 19.7], [5.512, 0.983, 23.735], [7.504, 2.872, 15.93], [4.782, 9.475, 19.75], [8.322, 7.975, 23.795], [1.369, 4.599, 20.085], [7.998, 2.734, 21.981], [3.072, 7.986, 23.793], [9.863, 5.254, 18.397], [4.219, 2.733, 23.372], [1.5, 8.11, 20.157], [1.633, 0.982, 22.268], [8.869, 10.317, 19.3], [3.072, 0.98, 23.793], [3.038, 1.109, 16.278], [0.221, 9.733, 21.782], [5.513, 7.982, 23.739], [7.942, 8.382, 18.585], [8.521, 10.1, 14.983], [3.072, 4.485, 23.803], [4.22, 6.232, 23.372], [0.5, 6.407, 19.606], [5.471, 9.728, 21.779], [5.798, 4.061, 15.5], [6.106, 1.746, 16.811], [6.65, 4.347, 20.063], [0.228, 6.227, 21.789], [1.992, 6.335, 18.099], [0.262, 0.977, 23.742], [7.995, 9.729, 21.986], [0.488, 5.372, 15.542], [2.57, 6.16, 14.005], [4.865, 7.843, 9.711], [7.406, 0.801, 18.174], [5.114, 1.068, 14.069], [7.06, 6.699, 17.909], [8.138, 6.262, 13.103], [5.627, 2.787, 12.134], [6.129, 5.974, 16.175], [2.762, 4.242, 16.023], [10.124, 2.945, 19.374], [6.735, 1.408, 19.994], [8.129, 9.734, 16.898], [2.616, 0.985, 18.184], [6.749, 9.36, 14.447], [9.856, 3.575, 11.322], [2.332, 5.179, 11.877], [6.569, 5.382, 12.258], [8.624, 2.285, 17.585], [2.674, 8.176, 13.699], [4.733, 7.383, 15.863], [1.392, 4.141, 13.39], [7.993, 4.653, 16.553]]}, "structure_after_r2SCAN": {"cell_angstrom": [10.5, 10.5, 29.0], "elements": "Si O Si O O Si Si O Si O O O O Si O Si O O O O Si O Si O O Si Si Si O O O O Si O O Si O O O Si O O O Si O Si O O O O O O O Si Si O O O O O O O Si Si Si O Si O O Si O O Hf Hf Hf Hf Hf O O O Hf Hf O Hf Hf O O O O O O Hf O O O O O O Hf Hf O Hf O O O O O O Hf O O O Hf O Hf O Hf Hf O O O O O Hf O Hf O O O O O Hf Hf O Hf Hf O O O O O O O O O O O Zr O O Zr O Zr O La O O Zr O La Zr O O Zr O O O", "tags": "11110010100100000000010111100001010100101010001010110011000111111111001122212222211122112112121211111212111212122212112122121212122112212111212211111111111111111111111", "positions_angstrom": [[7.308, 4.821, 9.036], [3.517, 3.42, 13.671], [2.522, 1.892, 10.553], [10.264, 10.09, 14.961], [0.617, 8.298, 5.689], [5.634, 7.336, 8.369], [5.585, 4.355, 11.303], [6.863, 6.361, 8.819], [0.419, 9.377, 16.206], [8.092, 10.269, 7.765], [0.619, 5.64, 5.824], [4.172, 9.493, 13.179], [3.835, 1.949, 5.198], [0.667, 4.243, 6.654], [4.625, 6.351, 7.543], [8.202, 0.136, 6.17], [4.425, 3.103, 7.44], [7.179, 9.641, 5.359], [0.771, 4.534, 8.253], [8.822, 2.155, 8.399], [4.677, 1.736, 8.278], [6.08, 4.076, 9.803], [8.435, 2.931, 7.032], [2.457, 8.87, 9.615], [8.451, 4.478, 13.63], [1.474, 5.084, 14.654], [5.479, 10.348, 13.521], [1.352, 7.004, 6.285], [7.817, 1.752, 6.048], [5.42, 7.312, 5.197], [9.778, 3.491, 6.332], [0.679, 5.785, 10.57], [3.579, 0.453, 5.841], [1.818, 8.66, 15.704], [2.006, 3.444, 6.222], [3.335, 7.626, 10.158], [9.753, 10.49, 5.69], [1.272, 7.04, 7.918], [0.992, 8.862, 12.815], [5.799, 8.831, 5.763], [8.952, 9.937, 12.514], [2.869, 7.014, 5.736], [3.254, 1.436, 11.943], [7.788, 0.97, 8.813], [6.238, 1.427, 8.602], [0.658, 9.84, 6.186], [8.596, 4.752, 9.974], [2.009, 0.063, 5.632], [2.842, 6.153, 9.57], [0.725, 9.852, 7.795], [7.968, 0.119, 10.148], [6.428, 10.666, 12.223], [3.978, 0.544, 7.419], [3.627, 3.347, 6.044], [10.132, 8.817, 11.942], [1.47, 0.789, 9.961], [5.976, 8.555, 7.356], [4.214, 4.76, 5.445], [7.401, 4.099, 7.555], [0.766, 10.394, 17.452], [-0.031, 9.192, 10.381], [3.814, 1.96, 9.601], [4.293, 2.323, 12.801], [1.295, 5.864, 9.062], [7.922, 0.51, 11.69], [8.494, 1.971, 11.807], [1.135, 9.792, 9.393], [9.348, 7.41, 12.153], [4.566, 9.791, 5.28], [4.319, 6.324, 5.94], [1.737, 3.276, 10.843], [3.107, 7.352, 11.745], [6.738, 5.002, 21.931], [9.326, 3.248, 23.03], [4.076, 10.251, 23.023], [4.11, 3.038, 15.579], [9.328, 10.248, 23.027], [8.179, 1.502, 23.455], [5.329, 6.749, 21.447], [2.608, 6.75, 21.642], [1.492, 5.001, 21.934], [5.474, 6.601, 19.245], [3.352, 9.994, 17.808], [9.129, 6.363, 16.362], [9.325, 6.747, 23.029], [5.37, 5.004, 23.406], [9.318, 8.387, 19.396], [3.943, 5.038, 19.593], [0.119, 8.503, 23.396], [4.042, 8.054, 19.122], [1.348, 3.247, 17.887], [1.492, 8.502, 21.926], [9.852, 8.237, 16.798], [8.178, 5.001, 23.458], [8.106, 1.759, 14.51], [0.119, 4.997, 23.404], [4.489, 6.184, 17.405], [1.126, 1.349, 19.723], [3.266, 8.054, 17.138], [2.568, 4.876, 18.064], [3.941, 3.33, 17.68], [6.741, 8.496, 21.928], [7.644, 7.093, 14.771], [2.605, 3.253, 21.646], [3.974, 1.455, 19.444], [6.096, 10.249, 18.139], [4.035, 4.694, 11.322], [0.081, 3.243, 21.448], [5.075, 3.302, 19.425], [7.86, 6.747, 21.636], [6.49, 8.438, 19.852], [5.326, 3.259, 21.446], [6.742, 1.501, 21.928], [2.605, 10.252, 21.634], [0.028, 10.174, 19.38], [5.368, 1.503, 23.395], [7.467, 3.505, 15.313], [4.67, 9.975, 19.398], [8.179, 8.494, 23.455], [1.21, 5.102, 19.762], [7.854, 3.253, 21.641], [2.929, 8.505, 23.453], [9.606, 5.737, 18.198], [4.076, 3.253, 23.032], [1.342, 8.604, 19.826], [1.49, 1.501, 21.928], [8.774, 10.987, 18.966], [2.928, 1.5, 23.454], [2.907, 1.576, 16.01], [0.078, 10.252, 21.442], [5.369, 8.502, 23.399], [7.76, 8.962, 18.262], [8.332, 10.405, 14.68], [2.928, 5.004, 23.463], [4.077, 6.752, 23.032], [0.325, 6.915, 19.302], [5.328, 10.247, 21.439], [5.625, 4.618, 14.975], [6.035, 2.413, 16.364], [6.513, 4.903, 19.751], [0.084, 6.746, 21.449], [1.806, 6.786, 17.793], [0.119, 1.496, 23.402], [7.852, 10.248, 21.646], [0.144, 5.653, 15.392], [2.312, 6.247, 13.822], [4.867, 7.864, 9.699], [7.334, 1.42, 17.676], [4.929, 1.353, 13.989], [6.854, 7.341, 17.528], [7.94, 6.241, 12.967], [5.635, 2.934, 12.108], [5.85, 6.423, 15.819], [2.512, 4.559, 15.824], [9.932, 3.386, 19.025], [6.678, 2.052, 19.521], [8.057, 10.239, 16.642], [2.486, 1.45, 17.91], [6.448, 9.646, 14.562], [9.861, 3.631, 11.464], [2.292, 5.246, 11.843], [6.353, 5.627, 11.972], [8.599, 2.837, 17.034], [2.716, 8.267, 13.675], [4.258, 7.736, 15.375], [0.998, 4.304, 13.296], [7.562, 5.172, 16.48]]}, "run_times": ["melt and quench of 2 cells with the learned potential PET-MAD, 64 runs (167 atoms): 2,457 to 5,868 s each on 4 vCPUs (AMD EPYC, Intel Xeon).", "r²SCAN relaxation, 128 runs (167 atoms): 83 to 925 s each on 16 vCPUs (AMD EPYC, Intel Xeon).", "HSE06 single point, 4 runs (167 atoms): 431 to 597 s each on 16 vCPUs (AMD EPYC)."]}